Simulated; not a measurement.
{"formula": "CdPt3O6", "space_group": "Cmmm", "property": "dielectric response", "method": {"name": "r²SCAN perturbation theory, at 0 K", "program": "dft", "known_error": "In our tests against measurements, in r²SCAN, electronic permittivities over 5, in transition metals' compounds, were typically 16% too high (12 crystals), and static ones under 20 in those compounds were 13% off (10, mostly measured at room temperature)."}, "notes": ["In our tests on crystals that have gaps under 1.5 eV and no Pb or Bi, the electronic permittivity was up to 40% off.", "The indices and the reflectance, at normal incidence, hold well below the gap and above the vibrations, and the polarisability is by Clausius and Mossotti's relation. A single permittivity is a mean over directions, and the single index and the reflectance follow from the mean electronic permittivity. The principal indices are listed lowest first, and the birefringence is their spread.", "Tensors have x along a and y in the plane of a and b, and a Born tensor is that of the atom at its site's listed position, with a row for each direction of the field. An element's sites are numbered in the structure's order.", "The listed frequencies are harmonic, at Γ and transverse, with each degenerate set given once. Stability away from Γ wasn't calculated.", "The values leave out spin–orbit coupling.", "The remaining notes are on the crystal's structure and ground state.", "The gap of an oxide of Zn, Cd, In or tetravalent Sn in r²SCAN is often half the real one."], "caution": "Some of these results are doubtful; see the notes after them.", "structure": {"cell": {"a": 7.224, "b": 10.195, "c": 3.188}, "sites": [["Cd", "2a", 0, 0, 0], ["Pt", "2b", 0.5, 0, 0], ["Pt", "4f", 0.25, 0.25, 0.5], ["O", "4j", 0, 0.1624, 0.5], ["O", "8p", 0.2061, 0.3705, 0]], "relaxed_in": "r²SCAN", "starting_structure": "a calculated one from the Materials Project"}, "values": {"static_permittivity": 14.9, "electronic_permittivity": 11.3, "ionic_permittivity": 3.64, "refractive_index": 3.36, "principal_refractive_indices": [3.094, 3.099, 3.83], "birefringence": 0.735, "reflectance_below_the_gap": 0.293, "electronic_polarisability_Å3_per_formula_unit": 21.7, "static_permittivity_tensor": [[12.9, 0, 0], [0, 12.0, 0], [0, 0, 19.9]], "electronic_permittivity_tensor": [[9.58, 0, 0], [0, 9.6, 0], [0, 0, 14.7]], "born_charges_e": [{"site": "Cd", "mean": 2.51, "tensor": [[2.15, 0, 0], [0, 3.22, 0], [0, 0, 2.16]]}, {"site": "Pt1", "mean": 0.44, "tensor": [[1.7, 0, 0], [0, 1.0, 0], [0, 0, -1.36]]}, {"site": "Pt2", "mean": 2.9, "tensor": [[2.33, 1.33, 0], [0.87, 1.23, 0], [0, 0, 5.14]]}, {"site": "O1", "mean": -1.63, "tensor": [[-2.96, 0, 0], [0, -1.12, 0], [0, 0, -0.81]]}, {"site": "O2", "mean": -1.37, "tensor": [[-0.65, 0.45, 0], [0.47, -1.11, 0], [0, 0, -2.36]]}], "infrared_active_frequencies_cm-1": [104, 108, 126, 145, 160, 204, 223, 232, 374, 458, 509, 573, 612, 633, 670, 689], "permittivity_that_each_adds": [0.64, 0.66, 0.49, 0.35, 0.0, 0.01, 0.05, 0.05, 0.14, 0.0, 0.03, 0.09, 0.58, 0.42, 0.1, 0.02], "other_optical_frequencies_cm-1": [127, 283, 326, 374, 504, 517, 527, 603, 651, 675, 690], "highest_polar_longitudinal_frequency_cm-1": 695}, "ground_state": {"method": "r²SCAN", "program": "dft", "energy_above_hull_meV_per_atom": 0, "magnetic_order": "none"}, "notes_on_the_results": {"notes": ["The k-mesh may be coarse for the vibrations. It wasn't refined further, since a small error in their forces would change the static permittivity by under 4%.", "The least direct gap is only 0.44 eV in r²SCAN, whose gaps are usually too narrow, so the electronic permittivity and the figures that grow with it may be too large. In our tests r²SCAN's ε∞ was 7% above measurement in GaAs, but 29% in Cu₂O, whose band edge has d states.", "Of the 3.64 that the ions add to the mean permittivity, 0.66 comes from the vibration at 108 cm⁻¹ (kinetic energy 72% Cd and 25% Pt), 0.64 from that at 104 cm⁻¹ (73% Cd and 25% Pt) and 0.58 from that at 612 cm⁻¹ (90% O). The polar vibrations' mean frequency, weighted by what each adds and taken over inverse squares, is 147 cm⁻¹.", "The lowest optical vibration's kinetic energy is 73% Cd and 25% Pt, and the highest one's 100% O.", "The structure's symmetry forbids piezoelectricity."]}, "run_times": {"this_property": ["r²SCAN DFPT Γ-point phonons, permittivity and Born charges with their ground state (10 atoms, 300 k-points, 684-point k-mesh for the density and further k-points of its own for the field's response): 73 s on 16 vCPUs (AMD EPYC)."]}}